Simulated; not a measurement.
{"step": "SiHI* → SiI* + H*", "face": "C49-TiSi₂(021)", "about": "Part of a network of reactions for the thermal atomic layer deposition of TiSi2 on itself. The slab was cut from the crystal at rev-vdW-DF2's lattice (a = 3.537, b = 13.585, c = 3.572 Å), and is 8.6 Å thick, with its lowest 56% of atoms held and Si outermost. In rev-vdW-DF2 it had the lowest surface energy, by only 0.1%, of 34 endings of 9 low-index faces that aren't polar, each in its smallest cell, at chemical potentials midway between those of the film's equilibria with its two neighbouring solids. In rev-vdW-DF2's tests of this slab with Cl, CO and an adatom, a finer k-mesh than the energies' moved an energy of adsorption by up to 0.010 eV (0.7%), a wider cell (where the site was the same) by 0.01 eV (0.8%), and more held layers by 0.04 eV (3.3%), where the percentages are of those energies' mean size. By rev-vdW-DF2's static energies this ending would take up more Si even at the film's Si-poor limit, so a lone fragment here binds to a face that would probably be partly covered. The solid TiSi2 of a cycle's reactions is the usual form, against which this one's static energy is -0.015 eV an atom in rev-vdW-DF2. The film is taken to be this form of the crystal, though it may grow in another, or be amorphous.", "method": "Plane-wave PAW DFT in our DFT code. rev-vdW-DF2 made the structures and vibrations, from starts that learned potentials proposed, and r²SCAN+rVV10, optB88-vdW and RPBE are single points on those structures. optB88-vdW is close kin to rev-vdW-DF2, so their agreement shows little, and RPBE has no dispersion, so it binds large fragments too weakly. A star marks what is adsorbed. Each fragment is alone in its cell on a clean face, where a film that grows is crowded and rough. Energies are electronic, with no zero-point energy unless they say so. The slab is Ti30Si60, with its lowest 50 atoms held, in a cell of 1.36 nm² by 25 Å, with a dipole correction. Its k-mesh is 2×2 shifted for structures and 3×3 for energies, which are extrapolated from a Gaussian smearing of 0.2 eV. Each energy had a search for lower electronic states. rev-vdW-DF2's also tested for a magnet, and the other methods have spin only where it found one. Wavenumbers are with the slab held still, so by the reduced mass the stretch of a bond to one of its atoms is too low, by up to about half where that atom is much the lighter. Reactants and products are each at their lowest found, and apart, from runs that aren't among those timed here. Atoms count as bonded within 1.22 times the sum of their covalent radii plus 0.1 Å, and hollows of different stacking aren't told apart.", "search": "The learned potential PET-MAD began 18 scans and 40 guesses with the bonds half made, and refined the lowest, which it also tried at 24 other places. Another learned potential climbed from 32 copies of the lowest tops. DFT tried 4 of the lowest paths, and a lower one may exist. Moves between sites and conformers are taken to be faster than the step. One calculator jumped between all these structures, which is the likely cause of any warning on its trajectory's energy.", "known_errors": ["Against 15 barriers of small molecules on Ru, Rh, Ir and NiAl, derived from measurements (three are those of functionals that match molecular beams, one of them RPBE), the mean absolute error was 0.41 eV (46% of the mean size) in rev-vdW-DF2, 0.50 (55%) in r²SCAN+rVV10, 0.35 (39%) in optB88-vdW and 0.16 (18%) in RPBE. On average rev-vdW-DF2 put the 7 from the gas 0.56 eV (77%) too low, the 5 splittings on the surface 0.29 eV (31%) too low and the 3 recombinations 0.28 eV (22%) too high. In rev-vdW-DF2, 29 differences between them of over 0.2 eV (0.87 on average) were 58% off, and 86% had the right sign. So rev-vdW-DF2 missed our pass mark (0.2 eV and 25%, with differences under 50% off and 85% right in sign). RPBE met it. Trends between faces are barely tested. No measured case had a halogen, a precursor or a large ligand, or was on Mo or a silicide.", "A random 162 steps were searched again on PET-MAD alone, about three times as hard and from another seed. In rev-vdW-DF2 its top was over 0.1 eV lower (about 14% of a typical barrier) in 24, and that much higher in 11. Only 10 of the lower ones were converged saddles that lead to the products, and those were at most 0.5 eV lower.", "As a test of the program alone, VASP made r²SCAN+rVV10 single points on the same structures for 1099 steps of smaller fragments without spin. Its barriers differed from our DFT code's by a mean 0.004 eV (0.6% of their mean size), and by at most 0.03."], "outcome": "The top is a saddle that was converged on DFT's forces, with a negative curvature along its mode. DFT relaxations from its two sides gave the structures before and after it. Those could stop at 0.05 eV/Å, so either may be a shelf and no true minimum.", "top_above_the_reactants_eV": {"rev-vdW-DF2": 0.24, "r²SCAN+rVV10": 0.36, "optB88-vdW": 0.36, "RPBE": 0.29, "range": "0.12 eV, 38% of their mean size (0.12 eV without RPBE)"}, "reaction_energy_eV": {"rev-vdW-DF2": -0.48, "r²SCAN+rVV10": -0.5, "optB88-vdW": -0.37, "RPBE": -0.46, "range": "0.13 eV, 29% of their mean size (0.13 eV without RPBE)", "signs": "agree"}, "rates": {"about": "By transition-state theory, at kT/h over the highest in free energy of the top and the two sides, with no tunnelling, diffusion or count of equivalent paths. Where two fragments meet, a constant is per site, and is to be multiplied by both coverages. The adsorbate's atoms vibrate harmonically on a rigid slab, with imaginary modes and those under 50 cm⁻¹ raised to that, which understates the entropy of what is loosely bound.", "°C": [200, 300, 400], "forward": {"rev-vdW-DF2_zero_point_change_to_the_top_eV": -0.08, "rev-vdW-DF2_prefactor_over_the_top_at_300_°C_per_s": "9.3e+12", "log10_rate_constant_per_s": {"rev-vdW-DF2": [11.2, 11.5, 11.8], "r²SCAN+rVV10": [9.9, 10.5, 10.9], "optB88-vdW": [9.9, 10.5, 10.9], "RPBE": [10.7, 11.2, 11.5], "range": [1.3, 1.0, 0.9], "range_without_RPBE": [1.3, 1.0, 0.9]}}, "backward": {"rev-vdW-DF2_zero_point_change_to_the_top_eV": -0.05, "rev-vdW-DF2_prefactor_over_the_top_at_300_°C_per_s": "8.7e+12", "log10_rate_constant_per_s": {"rev-vdW-DF2": [5.8, 7.0, 8.0], "r²SCAN+rVV10": [4.2, 5.8, 6.9], "optB88-vdW": [5.6, 6.9, 7.8], "RPBE": [5.5, 6.9, 7.8], "range": [1.6, 1.2, 1.1], "range_without_RPBE": [1.6, 1.2, 1.1]}}}, "in_rev-vdW-DF2": {"apart": {"SiHI*": "Si to 2 Si", "H*": "H to 1 Si", "SiI*": "Si to 4 Si and 2 Ti"}, "along_the_path": {"before": {"eV_against_the_top_on_the_structures_mesh": -0.16, "parting_Si1–H2_Å": 1.67, "bonded": "Si to 3 Si and 2 Ti; H to 1 Ti"}, "top": {"eV_against_the_top_on_the_structures_mesh": 0.0, "parting_Si1–H2_Å": 2.15, "bonded": "Si to 4 Si and 2 Ti; H to 1 Ti"}, "after": {"eV_against_the_top_on_the_structures_mesh": -0.4, "parting_Si1–H2_Å": 3.73, "bonded": "Si to 4 Si and 2 Ti; H to 1 Si"}}, "at_the_top": {"bonds_to_the_slab_Å": {"Si1–Si(s)": [2.48, 2.68, 2.81, 2.84], "Si1–Ti(s)": [2.54, 2.76], "H2–Ti(s)": [1.8]}, "own_bonds_Å": {"Si1–I3": 2.48}, "bader_charge_e": -0.54, "bader_charges_e": {"Si1": 0.28, "H2": -0.38, "I3": -0.44}, "work_function_eV": {"clean": 4.95, "with_it": 4.95}, "d_band_centre_of_the_bonded_atoms_when_clean_eV": 1.01, "largest_move_of_a_slab_atom_Å": 0.18, "wavenumbers_cm-1": "662i 27 30 95 151 208 392 586 1447", "structure_Å": "Si1 0.00 0.00 0.69; H2 -0.65 2.05 0.64; I3 0.17 0.15 3.16; Si(s) -0.43 -0.82 -2.00; Ti(s) -0.53 1.69 -1.12; Ti(s) 2.07 -0.57 -1.05; Si(s) -2.23 -0.35 -0.35; Si(s) 0.35 -2.46 -0.33; Si(s) 1.96 1.90 0.04"}}, "run_times": ["a search for a fragment's poses with the learned potential PET-MAD (93 atoms): 160 s on 16 vCPUs (AMD EPYC).", "a search for a step's saddles with the learned potential PET-MAD (93 atoms): 525 s on 16 vCPUs (AMD EPYC).", "rev-vdW-DF2 search for a saddle and its ends in our DFT code, with the learned potential PET-MAD choosing the steps, 2 runs (93 atoms): 301 to 1,867 s each on 16 vCPUs (AMD EPYC, Intel Xeon).", "rev-vdW-DF2 relaxation of a slab in our DFT code (90 atoms): 52 s on 16 vCPUs (Intel Xeon).", "rev-vdW-DF2 single point on a slab in our DFT code, with a search for lower electronic states, 3 runs (90 to 93 atoms): 31 to 340 s each on 16 vCPUs (AMD EPYC, Intel Xeon).", "r²SCAN+rVV10 single point on a slab in our DFT code, with a search for lower electronic states, 2 runs (90 to 93 atoms): 119 to 221 s each on 16 vCPUs (AMD EPYC).", "optB88-vdW single point on a slab in our DFT code, with a search for lower electronic states, 2 runs (90 to 93 atoms): 33 to 177 s each on 16 vCPUs (AMD EPYC, Intel Xeon).", "RPBE single point on a slab in our DFT code, with a search for lower electronic states, 2 runs (90 to 93 atoms): 44 to 56 s each on 16 vCPUs (AMD EPYC).", "searches for saddles and their ends with a learned potential, and not DFT (93 atoms): 20 s on one shared H100.", "rev-vdW-DF2 force constants of an adsorbate by finite differences in our DFT code (93 atoms): 343 s on 16 vCPUs (Intel Xeon)."]}